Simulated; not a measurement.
{"formula": "RbCaUBr6", "space_group": "P-31c", "property": "electric field gradients and quadrupole couplings", "method": {"name": "r²SCAN+U (U = 1 eV on uranium)", "program": "dft", "known_error": "In our tests on 74 crystals, none a known magnet or with a U, 83 quadrupole couplings lay typically 10% from the measured ones, but small ones can be far off, and in four salts with nearly degenerate d orbitals Fe's Mössbauer splittings were mostly 1.6 to 3 times too large."}, "notes": ["The gradients are for atoms at rest. Vzz is the tensor's principal value of largest size. A coupling is the size of eQVzz/h, for the isotope's tabulated quadrupole moment Q (Stone, IAEA, INDC(NDS)-0833, 2021).", "Spin–orbit coupling is left out, which can move the gradients at and beside U. In our tests it moved some heavy elements' by next to nothing, and Bi's in Bi₂Se₃ by over half.", "The gradients are those of the magnetic state, whose order, uneven filling of the orbitals or slight distortion can give a site a gradient or an asymmetry that the structure's symmetry forbids. Where it makes a site's atoms differ, the largest is given. An NQR line leaves out the hyperfine field of that order, which would split it.", "The remaining notes are on the crystal's structure and ground state.", "The ground state's moments on uranium are the spins alone, without the orbital moments that spin–orbit coupling brings. The real moments on uranium, and their order, may be quite different, or they may vanish.", "In our tests on UO₂, CeO₂ and CeF₃, the gap in r²SCAN+U was about 1 to 3 eV too narrow (against the measured gaps in Chen and Kaltsoyannis, J. Phys. Chem. C 126, 11426, 2022; Lukens et al., Chemical Science, 2023; and Itoh et al., Journal of Luminescence, 2009).", "With spin–orbit coupling a gap in r²SCAN+U is usually too narrow, so it needn't be nearer the real one than the gap without.", "r²SCAN+U can choose the wrong magnetic order, or give one to a crystal that really has none."], "caution": "The crystal's structure or ground state is in some doubt; see the notes after the results.", "structure": {"cell": {"a": 7.588, "c": 14.674}, "sites": [["Rb", "2b", 0, 0, 0], ["Ca", "2c", "1/3", "2/3", 0.25], ["U", "2d", "2/3", "1/3", 0.25], ["Br", "12i", 0.0029, 0.3732, 0.1368]], "relaxed_in": "r²SCAN+U (U = 1 eV on uranium)", "starting_structure": "a calculated one from the Alexandria database"}, "values": {"sites": {"Rb": {"Vzz_1e21_V_per_m2": -0.31, "asymmetry": 0.0, "isotope": "87Rb", "quadrupole_coupling_size_MHz": 1.0, "highest_NQR_line_MHz": 0.501}, "Ca": {"Vzz_1e21_V_per_m2": -0.02, "asymmetry": 0.0, "isotope": "43Ca", "quadrupole_coupling_size_MHz": 0.019, "highest_NQR_line_MHz": 0.004}, "U": {"Vzz_1e21_V_per_m2": null}, "Br": {"Vzz_1e21_V_per_m2": -7.18, "asymmetry": 0.42, "Vzz_axis": "at 85° to its shortest bond (to Ca)", "isotope": "79Br", "quadrupole_coupling_size_MHz": 53.6, "highest_NQR_line_MHz": 27.6}}}, "ground_state": {"method": "r²SCAN+U", "program": "dft", "energy_above_hull_meV_per_atom": 16, "magnetic_order": "ferromagnetic", "kind_of_order_is_decided_in_this_method": false}, "notes_on_the_results": {"notes": ["In 10²¹ V/m², Vzz comes out as +1.41 (asymmetry 0.00) at U. That isn't given as a value, since the f shell may be partly filled, and this calculation can't be relied on for which of its orbitals are filled.", "By Löwdin's projections, Br's p orbital along the axis of Vzz holds 1.88 electrons, and the two across it 1.80 each on average. These counts move charge from anions to cations, so they compare only between sites with like neighbours, and to about 0.03 electron. In our tests an imbalance of under 0.2 electron followed the gradient poorly.", "The remaining notes are on the crystal's structure and ground state.", "The magnetic order is undecided, since the lowest states are too close to rank with confidence. The spins lie 7.6 Å or more apart and hardly couple, so they would be paramagnetic at all but the lowest temperatures.", "The electrons with a U may settle in several states, and this is the lowest that a search found in this cell."]}, "run_times": {"this_property": ["r²SCAN+U single point with electric field gradients (18 atoms, 75 k-points, spin-polarised): 44 s on 16 vCPUs (Intel Xeon).", "r²SCAN+U single point (18 atoms, 75 k-points, spin-polarised): 34 s on 16 vCPUs (Intel Xeon).", "Together these used 21 vCPU-minutes."]}}